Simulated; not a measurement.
{"series": "Guests as interstitials at the coincidence interface of C54 TiSi2(001) with Ru(0001)", "what_changes": "the guest", "about": "These values are gathered from the members' own records, and the series may have further members that aren't given here. A pair of members is compared in the methods that have both. The methods disagree on it if two put it in opposite orders, each by more than any stated margin, and it's otherwise too close to tell if one is within that margin. Signs are counted likewise. A percentage is null where the mean size is within the margin. Agreement between methods doesn't show that they're right.", "quantities": [{"quantity": "segregation energy, in eV: the guest's lowest form at the interface less its lowest in the bulk, so negative where it's bound", "methods_and_checks": ["r²SCAN relaxations, from a learned potential's search, with the other methods as single points on those structures, scaled to their own lattices. They're at 0 K, with one guest in a small periodic cell. A guest is kept to its named sort of site, in the bulk too, though it may prefer another. In our tests on 6 cases at interfaces, twice the area moved the lowest segregation energy by 0.04 eV on average (8% of the mean size, and at most 0.11 eV), and the change in the work of separation by 0.07 eV on average (8% of the mean size, and at most 0.18 eV). Harder searches on other potentials found a form over 0.05 eV lower, in the bulk or at the interface, in none of 20 random cases, and on the faces in 4 of 20. None of those tests had a compound wire or SiO2. An added guest in a conducting compound has many forms. Too few measurements could be compared to pass or fail our segregation energies at interfaces. Against the only one, a loosely measured enthalpy at Al's interface with Al₂O₃, r²SCAN bound the guest too weakly, by 57% of the measured size."], "members": [{"member": "H as an interstitial", "r²SCAN": -0.1, "PBEsol": -0.09, "RPBE": -0.11}, {"member": "C as an interstitial", "r²SCAN": -0.72, "PBEsol": -0.67, "RPBE": -0.66}, {"member": "N as an interstitial", "r²SCAN": -0.33, "PBEsol": -0.32, "RPBE": -0.28}, {"member": "O as an interstitial", "r²SCAN": -0.56, "PBEsol": -0.57, "RPBE": -0.55}, {"member": "F as an interstitial", "r²SCAN": -0.45, "PBEsol": -0.48, "RPBE": -0.49}], "agreement": {"margin": 0.05, "all methods": {"on_each_member's_sign": {"agree": 5, "disagree": 0}, "on_each_pair's_order": {"agree": 10, "disagree": 0}}, "PBEsol against r²SCAN": {"on_each_member's_sign": {"agree": 5, "disagree": 0}, "on_each_pair's_order": {"agree": 10, "disagree": 0}, "mean_difference": 0.006, "mean_absolute_difference_as_percent_of_the_mean_size": 5.1, "mean_absolute_difference_in_changes_between_members_as_percent_of_their_mean_size": 12.2}, "RPBE against r²SCAN": {"on_each_member's_sign": {"agree": 5, "disagree": 0}, "on_each_pair's_order": {"agree": 10, "disagree": 0}, "mean_difference": 0.014, "mean_absolute_difference_as_percent_of_the_mean_size": 7.9, "mean_absolute_difference_in_changes_between_members_as_percent_of_their_mean_size": 17.7}}}, {"quantity": "change in the ideal work of separation, in eV for each guest, when the interface is parted into two free faces, with the guest on the face of the wire", "methods_and_checks": ["r²SCAN relaxations, from a learned potential's search, with the other methods as single points on those structures, scaled to their own lattices. They're at 0 K, with one guest in a small periodic cell. A guest is kept to its named sort of site, in the bulk too, though it may prefer another. In our tests on 6 cases at interfaces, twice the area moved the lowest segregation energy by 0.04 eV on average (8% of the mean size, and at most 0.11 eV), and the change in the work of separation by 0.07 eV on average (8% of the mean size, and at most 0.18 eV). Harder searches on other potentials found a form over 0.05 eV lower, in the bulk or at the interface, in none of 20 random cases, and on the faces in 4 of 20. None of those tests had a compound wire or SiO2. An added guest in a conducting compound has many forms. This sort missed its lab check, of the sign of a guest's effect on adhesion. With the guest in the lowest form that counted on either face, r²SCAN (in some cases r²SCAN+rVV10) had the right sign in 12 of 13 cases where it lowers a measured adhesion, and in 6 of 11 where it raises one (3 of 11 before we found values on oxides' faces unsound, and stopped counting them). With the guest kept on the wire's face those were 9 of 13 and 9 of 11. Most of the measurements are loose, and a bare face can be far more reactive than a real one."], "members": [{"member": "H as an interstitial", "note": "The clean TiSi2 parts more easily within itself, so this isn't where the joint would break, and its own atoms may also gain by staying on the other face.", "r²SCAN": -0.67, "PBEsol": -0.55, "RPBE": -0.66}, {"member": "C as an interstitial", "note": "The clean TiSi2 parts more easily within itself, so this isn't where the joint would break, and its own atoms may also gain by staying on the other face.", "r²SCAN": -1.6, "PBEsol": -1.46, "RPBE": -1.56}, {"member": "N as an interstitial", "note": "The clean TiSi2 parts more easily within itself, so this isn't where the joint would break, and its own atoms may also gain by staying on the other face.", "r²SCAN": -1.94, "PBEsol": -1.93, "RPBE": -1.94}, {"member": "O as an interstitial", "note": "The clean TiSi2 parts more easily within itself, so this isn't where the joint would break, and its own atoms may also gain by staying on the other face.", "r²SCAN": -2.52, "PBEsol": -2.31, "RPBE": -2.52}, {"member": "F as an interstitial", "note": "The clean TiSi2 parts more easily within itself, so this isn't where the joint would break, and its own atoms may also gain by staying on the other face.", "r²SCAN": -4.14, "PBEsol": -4.19, "RPBE": -4.25}], "agreement": {"margin": 0.05, "all methods": {"on_each_member's_sign": {"agree": 5, "disagree": 0}, "on_each_pair's_order": {"agree": 10, "disagree": 0}}, "PBEsol against r²SCAN": {"on_each_member's_sign": {"agree": 5, "disagree": 0}, "on_each_pair's_order": {"agree": 10, "disagree": 0}, "mean_difference": 0.086, "mean_absolute_difference_as_percent_of_the_mean_size": 4.9, "mean_absolute_difference_in_changes_between_members_as_percent_of_their_mean_size": 8.3}, "RPBE against r²SCAN": {"on_each_member's_sign": {"agree": 5, "disagree": 0}, "on_each_pair's_order": {"agree": 10, "disagree": 0}, "mean_difference": -0.012, "mean_absolute_difference_as_percent_of_the_mean_size": 1.5, "mean_absolute_difference_in_changes_between_members_as_percent_of_their_mean_size": 3.9}}}, {"quantity": "change in the ideal work of separation, in eV for each guest, when the interface is parted into two free faces, with the guest on the face of the other material", "methods_and_checks": ["r²SCAN relaxations, from a learned potential's search, with the other methods as single points on those structures, scaled to their own lattices. They're at 0 K, with one guest in a small periodic cell. A guest is kept to its named sort of site, in the bulk too, though it may prefer another. In our tests on 6 cases at interfaces, twice the area moved the lowest segregation energy by 0.04 eV on average (8% of the mean size, and at most 0.11 eV), and the change in the work of separation by 0.07 eV on average (8% of the mean size, and at most 0.18 eV). Harder searches on other potentials found a form over 0.05 eV lower, in the bulk or at the interface, in none of 20 random cases, and on the faces in 4 of 20. None of those tests had a compound wire or SiO2. An added guest in a conducting compound has many forms. This sort missed its lab check, of the sign of a guest's effect on adhesion. With the guest in the lowest form that counted on either face, r²SCAN (in some cases r²SCAN+rVV10) had the right sign in 12 of 13 cases where it lowers a measured adhesion, and in 6 of 11 where it raises one (3 of 11 before we found values on oxides' faces unsound, and stopped counting them). With the guest kept on the wire's face those were 9 of 13 and 9 of 11. Most of the measurements are loose, and a bare face can be far more reactive than a real one."], "members": [{"member": "H as an interstitial", "note": "The clean TiSi2 parts more easily within itself, so this isn't where the joint would break, and its own atoms may also gain by staying on the other face.", "r²SCAN": -1.08, "PBEsol": -1.04, "RPBE": -1.01}, {"member": "C as an interstitial", "note": "The clean TiSi2 parts more easily within itself, so this isn't where the joint would break, and its own atoms may also gain by staying on the other face.", "r²SCAN": -1.36, "PBEsol": -1.32, "RPBE": -1.44}, {"member": "N as an interstitial", "note": "The clean TiSi2 parts more easily within itself, so this isn't where the joint would break, and its own atoms may also gain by staying on the other face.", "r²SCAN": -1.5, "PBEsol": -1.65, "RPBE": -1.61}, {"member": "O as an interstitial", "note": "The clean TiSi2 parts more easily within itself, so this isn't where the joint would break, and its own atoms may also gain by staying on the other face.", "r²SCAN": -1.51, "PBEsol": -1.57, "RPBE": -1.55}, {"member": "F as an interstitial", "note": "The clean TiSi2 parts more easily within itself, so this isn't where the joint would break, and its own atoms may also gain by staying on the other face.", "r²SCAN": -2.6, "PBEsol": -2.66, "RPBE": -2.62}], "agreement": {"margin": 0.05, "all methods": {"on_each_member's_sign": {"agree": 5, "disagree": 0}, "on_each_pair's_order": {"agree": 9, "disagree": 0, "too_close_to_tell": 1}}, "PBEsol against r²SCAN": {"on_each_member's_sign": {"agree": 5, "disagree": 0}, "on_each_pair's_order": {"agree": 9, "disagree": 0, "too_close_to_tell": 1}, "mean_difference": -0.038, "mean_absolute_difference_as_percent_of_the_mean_size": 4.3, "mean_absolute_difference_in_changes_between_members_as_percent_of_their_mean_size": 15.0}, "RPBE against r²SCAN": {"on_each_member's_sign": {"agree": 5, "disagree": 0}, "on_each_pair's_order": {"agree": 9, "disagree": 0, "too_close_to_tell": 1}, "mean_difference": -0.036, "mean_absolute_difference_as_percent_of_the_mean_size": 4.0, "mean_absolute_difference_in_changes_between_members_as_percent_of_their_mean_size": 13.2}}}]}